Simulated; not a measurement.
{"formula": "Ag6AuSb", "space_group": "P-1", "property": "Mössbauer parameters", "of": {"nucleus": "121Sb"}, "method": {"name": "r²SCAN", "program": "dft", "known_error": "In our tests its isomer shifts missed 16 measured ones by 0.5 mm/s on average, and its quadrupole couplings missed 83 measured ones of various elements, three of them Sb's, by 10% in the median."}, "notes": ["The parameters are for atoms at rest. Velocities are for the γ ray of 37.13 keV. The coupling is eQVzz, for the ground level's tabulated quadrupole moment Q of −543 mb (Stone, IAEA, INDC(NDS)-0833, 2021).", "The isomer shift is against InSb, from the density at the nucleus by a straight line that is fitted to the measured shifts of 16 sites. In our tests that line put InSb itself at +0.47 mm/s, and not at zero. How well it ranks similar crystals hasn't been tested.", "Spin–orbit coupling is left out, which can move the gradients at and beside Au and Sb. In our tests it moved some heavy elements' by next to nothing, and Bi's in Bi₂Se₃ by over half.", "The remaining notes are on the crystal's structure and ground state.", "The crystal's structure is within 0.1 Å of space group R-3."], "caution": "Some of these results are doubtful; see the notes after them.", "structure": {"cell": {"a": 5.337, "b": 5.346, "c": 5.353, "alpha": 94.46, "beta": 94.7, "gamma": 94.89}, "sites": [["Ag", "2i", 0.0336, 0.4575, 0.7523], ["Ag", "2i", 0.2478, 0.9647, 0.5445], ["Ag", "2i", 0.4574, 0.7519, 0.0342], ["Au", "1a", 0, 0, 0], ["Sb", "1h", 0.5, 0.5, 0.5]], "relaxed_in": "r²SCAN", "starting_structure": "a calculated one from the Alexandria database"}, "values": {"sites": {"Sb": {"isomer_shift_mm_per_s": -1.61, "quadrupole_coupling_mm_per_s": 0.78, "Vzz_1e21_V_per_m2": -1.78, "asymmetry": 0.16, "Vzz_axis": "at 74° to its shortest bond (to Ag)"}}}, "ground_state": {"method": "r²SCAN", "program": "dft", "energy_above_hull_meV_per_atom": 95, "magnetic_order": "none"}, "notes_on_the_results": {"notes": ["At Sb, a coarser mesh of k-points changes the quadrupole coupling by 0.08 mm/s.", "By Löwdin's projections, Sb's valence shell holds 1.84 s and 3.90 p electrons, of which the p orbital along the axis of Vzz holds 1.31 electrons, and the two across it 1.29 each on average. These counts move charge from anions to cations, so they compare only between sites with like neighbours, and to about 0.03 electron. In our tests an imbalance of under 0.2 electron followed the gradient poorly. In a few test crystals an s electron was worth about −19 mm/s of shift, and a p electron +1.", "The remaining notes are on the crystal's structure and ground state.", "Another structure of this formula, one from Alexandria in space group P4/mmm, lies 50 meV per atom below the crystal."]}, "run_times": {"this_property": ["r²SCAN single point with electric field gradients, 2 runs (8 atoms): 55 s (1,344 k-points) and 2.3 min (2,880 k-points) on 16 vCPUs (Intel Xeon).", "r²SCAN single point (8 atoms, 600 k-points): 42 s on 16 vCPUs (Intel Xeon).", "Together these used 62 vCPU-minutes."]}}